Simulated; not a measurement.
{"formula": "CsFe3(SeO3)2F6", "space_group": "P-3m1", "property": "magnetocrystalline anisotropy and orbital moments", "method": {"name": "r²SCAN with spin–orbit coupling, in the projected form, by second variation", "program": "dft", "known_error": "On insulators with first-row d³ or high-spin d⁵ ions in our tests, it missed the measured anisotropy by up to 0.35 meV per magnetic atom. On eight of those in the DFT code, second variation missed by up to 0.13 meV, which was half of that crystal's measured value, and gave the wrong sign for one with a tiny anisotropy. r²SCAN has no unique form for spins that can tilt. On 60 random magnets with small cells, in the DFT code but with older PAW data and coarser k-meshes, the spin–orbit part in its multicollinear form, which we trust less, differed from the projected form's by a median of 21%, and had the other sign for 6. In the projected form, second variation came within 10% of self-consistent runs for 56 of the 58 of those that had both."}, "notes": ["These values belong to the calculated collinear order, which may well not be the real one, and another order would have others.", "In the calculated order, spins are opposed in all of the Fe1–Fe2 pairs at 3.95 Å and in none of the Fe1–Fe1 pairs at 5.48 Å. An element's sites are numbered as they come in the structure. The real crystal's pattern can be another.", "The anisotropy is for 0 K, and includes the dipolar energy. We haven't tested the orbital moments against measurements.", "The remaining notes are on the crystal's structure and ground state.", "In our tests on oxides, the gap in r²SCAN with a U missed measured ones by 0.5 eV on average, and was about as often too wide as too narrow.", "r²SCAN+U can choose the wrong magnetic order, or give one to a crystal that really has none."], "caution": "Some of these results are doubtful; see the notes after them.", "structure": {"cell": {"a": 5.48, "c": 10.598}, "sites": [["Cs", "1a", 0, 0, 0], ["Fe", "1b", 0, 0, 0.5], ["Fe", "2d", "1/3", "2/3", 0.2775], ["Se", "2d", "1/3", "2/3", 0.7436], ["O", "6i", 0.4917, 0.5083, 0.8202], ["F", "6i", 0.1667, 0.8333, 0.3947]], "relaxed_in": "r²SCAN+U (U = 2.5 eV on Fe)", "starting_structure": "a calculated one from the Open Quantum Materials Database"}, "values": {"anisotropy_constant_MJ_per_m3": -0.049, "anisotropy_energy_meV_per_magnetic_atom": -0.028, "easy_plane_at_right_angles_to": "c", "direction_is_clear_of_the_known_error": false, "spin_magnetisation_T": 0.21, "orbital_moments_μB": {"spins along c": {"Fe1": 0.013, "Fe2": 0.015}, "spins along a": {"Fe1": 0.013, "Fe2": 0.014}}}, "ground_state": {"method": "r²SCAN+U", "program": "dft", "energy_above_hull_meV_per_atom": 0, "magnetic_order": "ferrimagnetic", "kind_of_order_is_decided_in_this_method": false}, "notes_on_the_results": {"notes": ["Spin–orbit coupling is added to the collinear state by second variation. In r²SCAN the spin moments within atomic spheres are Fe1 −3.99, Fe2 3.93, O 0.13 μB. This calculation leaves out the U, so its moments and gap differ from the ground state's. Without spin–orbit coupling, and on a rough k-mesh, the gap is about 2.0 eV.", "The spins come out lying in the plane at right angles to c. Along c they cost 0.0283 meV per magnetic atom more, so K = −0.049 MJ/m³. K is less than semilocal functionals usually miss by in an insulator, so which direction is easier isn't settled.", "In meV per magnetic atom, the energy along a less that along c is made of −0.0101 from spin–orbit coupling in second variation and −0.0182 from the dipolar fields between the atoms (without a sample's shape). Half the change in each element's spin–orbit energy is Cs −0.0048, Fe −0.0042, Se −0.0081, O +0.0083, F −0.0028. That splits what two elements cause together equally between them, and would add up to the first part if second order were exact.", "Orbital moments are means over a site's atoms, projected on orthogonalised (Löwdin) atomic orbitals, in second variation, and positive where parallel to the atom's spin.", "The anisotropy field 2|K|/M would be 0.59 T, but no field, magnetic hardness or energy product is given as a value, since K's sign isn't settled.", "The dipolar part is summed over the spin density of the run without spin–orbit coupling. It leaves out each atom's field on itself, taking an atom to be all the points that lie nearest to it. With touching spheres as the atoms, it would be −0.0159 meV per magnetic atom, in place of −0.0182.", "In its projected form, r²SCAN sees the spin density only along the direction that is being tested, so a tilt of the spins away from that direction has no exchange field.", "The finest k-mesh has 600 points, with a smearing of 0.05 eV. The directions are compared by their free energies at that smearing. The PAW data and the cutoff, of 627 eV, are the defaults of the DFT code.", "The remaining notes are on the crystal's structure and ground state.", "The magnetic order is undecided, since the lowest states are too close to rank with confidence."]}, "run_times": {"this_property": ["r²SCAN single point (18 atoms, 75 k-points, spin-polarised): 33 s on 4 vCPUs (Intel Xeon).", "NumPy and SciPy, dipolar sum over the spin density: 22 s on 4 vCPUs (Intel Xeon).", "r²SCAN single point with force-theorem magnetic anisotropy, continued from the converged state (18 atoms, 75 k-points, 600-point k-mesh for the non-self-consistent bands, spin-polarised): 4.3 min on 4 vCPUs (Intel Xeon).", "Together these used 21 vCPU-minutes."]}}